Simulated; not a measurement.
{"formula": "Cs3LaTe2O9", "space_group": "P6_3/mmc", "property": "electric field gradients and quadrupole couplings", "method": {"name": "r²SCAN", "program": "dft", "known_error": "In our tests on 74 crystals, 83 quadrupole couplings of various elements lay typically 10% from the measured ones, and within 25% four times in five, though small ones can be far off."}, "notes": ["The gradients are for atoms at rest. Vzz is the tensor's principal value of largest size. A coupling is the size of eQVzz/h, for the isotope's tabulated quadrupole moment Q (Stone, IAEA, INDC(NDS)-0833, 2021). A site's number counts its element's sites in the structure's order.", "Spin–orbit coupling is left out, which can move the gradients at and beside Te. In our tests it moved some heavy elements' by next to nothing, and Bi's in Bi₂Se₃ by over half.", "The remaining notes are on the crystal's structure and ground state.", "The gap in r²SCAN is typically 20 to 30% too narrow, by our tests."], "structure": {"cell": {"a": 6.358, "c": 14.855}, "sites": [["Cs", "2b", 0, 0, 0.25], ["Cs", "4f", "1/3", "2/3", 0.1053], ["La", "2a", 0, 0, 0], ["Te", "4f", "1/3", "2/3", 0.6534], ["O", "6h", 0.5359, 0.0718, 0.25], ["O", "12k", 0.1853, 0.3706, 0.5892]], "relaxed_in": "r²SCAN", "starting_structure": "a guess, made by putting other elements into another crystal's structure, and relaxing or resizing it with learned potentials"}, "values": {"sites": {"Cs1": {"Vzz_1e21_V_per_m2": 7.95, "asymmetry": 0.0, "isotope": "133Cs", "quadrupole_coupling_size_MHz": 0.659, "highest_NQR_line_MHz": 0.141}, "Cs2": {"Vzz_1e21_V_per_m2": 1.05, "asymmetry": 0.0, "isotope": "133Cs", "quadrupole_coupling_size_MHz": 0.087, "highest_NQR_line_MHz": 0.019}, "La": {"Vzz_1e21_V_per_m2": 8.34, "asymmetry": 0.0, "Vzz_axis": "along c", "isotope": "139La", "quadrupole_coupling_size_MHz": 41.6, "highest_NQR_line_MHz": 8.91}, "Te": {"Vzz_1e21_V_per_m2": 1.85, "asymmetry": 0.0}, "O1": {"Vzz_1e21_V_per_m2": -11.9, "asymmetry": 0.76, "isotope": "17O", "quadrupole_coupling_size_MHz": 7.39, "highest_NQR_line_MHz": 2.04}, "O2": {"Vzz_1e21_V_per_m2": 13.0, "asymmetry": 0.03, "isotope": "17O", "quadrupole_coupling_size_MHz": 8.05, "highest_NQR_line_MHz": 2.41}}}, "ground_state": {"method": "r²SCAN", "program": "dft", "energy_above_hull_meV_per_atom": 0, "magnetic_order": "none"}, "run_times": {"this_property": ["r²SCAN single point with electric field gradients (30 atoms, 108 k-points): 31 s on 4 vCPUs (Intel Xeon)."]}}